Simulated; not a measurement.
{"formula": "Li3PdGa3O8", "space_group": "R-3m", "property": "electric field gradients and quadrupole couplings", "method": {"name": "r²SCAN", "program": "dft", "known_error": "In our tests on 74 crystals, 83 quadrupole couplings of various elements lay typically 10% from the measured ones, and within 25% four times in five, though small ones can be far off."}, "notes": ["The gradients are for atoms at rest. Vzz is the tensor's principal value of largest size. A coupling is the size of eQVzz/h, for the isotope's tabulated quadrupole moment Q (Stone, IAEA, INDC(NDS)-0833, 2021). A site's number counts its element's sites in the structure's order.", "The remaining notes are on the crystal's structure and ground state.", "In our tests on compounds of Rh, Ir, Pd, Pt or Au with oxygen or a halogen, the gap in r²SCAN was typically 30 to 50% narrower than HSE06's, which may itself be too wide."], "structure": {"cell": {"a": 5.877, "c": 14.457}, "sites": [["Li", "9d", 0.5, 0, 0.5], ["Pd", "3a", 0, 0, 0], ["Ga", "9e", 0.5, 0, 0], ["O", "6c", 0, 0, 0.2589], ["O", "18h", 0.1658, 0.8342, 0.0728]], "relaxed_in": "r²SCAN", "starting_structure": "a guess, made by putting other elements into a known structure and scaling its cell"}, "values": {"sites": {"Li": {"Vzz_1e21_V_per_m2": 0.063, "asymmetry": 0.45, "isotope": "7Li", "quadrupole_coupling_size_MHz": 0.061, "highest_NQR_line_MHz": 0.031}, "Pd": {"Vzz_1e21_V_per_m2": null}, "Ga": {"Vzz_1e21_V_per_m2": 2.42, "asymmetry": 0.23, "Vzz_axis": "at 55° to its shortest bond (to O)", "isotope": "69Ga", "quadrupole_coupling_size_MHz": 10.0, "highest_NQR_line_MHz": 5.04}, "O1": {"Vzz_1e21_V_per_m2": -2.43, "asymmetry": 0.0, "isotope": "17O", "quadrupole_coupling_size_MHz": 1.51, "highest_NQR_line_MHz": 0.452}, "O2": {"Vzz_1e21_V_per_m2": 7.67, "asymmetry": 0.45, "isotope": "17O", "quadrupole_coupling_size_MHz": 4.75, "highest_NQR_line_MHz": 1.37}}}, "ground_state": {"method": "r²SCAN", "program": "dft", "energy_above_hull_meV_per_atom": 45, "magnetic_order": "none"}, "notes_on_the_results": {"notes": ["In 10²¹ V/m², Vzz comes out as −1.37 (asymmetry 0.00) at Pd. That isn't given as a value, since it's what is left of large parts that cancel, on which our codes have disagreed.", "By Löwdin's projections, Ga's p orbital along the axis of Vzz holds 0.43 electrons, and the two across it 0.44 each on average. These counts move charge from anions to cations, so they compare only between sites with like neighbours, and to about 0.03 electron. In our tests an imbalance of under 0.2 electron followed the gradient poorly."]}, "run_times": {"this_property": ["r²SCAN single point with electric field gradients (15 atoms, 320 k-points): 21 s on 4 vCPUs (Intel Xeon).", "r²SCAN single point (15 atoms, 320 k-points): 27 s on 4 vCPUs (Intel Xeon).", "Together these used 3.2 vCPU-minutes."]}}